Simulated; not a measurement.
{"series": "Capture at the (-1/-2) level of H_i in α-Al₂O₃, alone and with a neighbouring defect", "what_changes": "the neighbour", "about": "These values are gathered from the members' own records, and the series may have further members that aren't given here. A pair of members is compared in the methods that have both. The methods disagree on it if two put it in opposite orders, each by more than any stated margin, and it's otherwise too close to tell if one is within that margin. Signs are counted likewise. A percentage is null where the mean size is within the margin. Agreement between methods doesn't show that they're right.", "quantities": [{"quantity": "the level above the valence band, in eV", "methods_and_checks": ["DFT, in supercells of 120 to 224 sites, with the screened hybrid HSE06, r²SCAN with 1/ε∞ of exact exchange (DD-r²SCAN), the middle-range hybrid HISS and plain r²SCAN. Each has its own band edges and its own curves, along the line between the two charges' minima. A small v is a vacancy. HSE06's levels passed their lab check, missing 55 measured ones, mostly in Si, Ge and GaN, by 0.13 eV on average (10% of the gap), while HISS's and r²SCAN's failed it. HSE06's differences within a host missed by 0.14 eV, nearly their own mean size, its only three in oxides were about 0.4 eV too shallow, and no gate oxide or silicon nitride was checked."], "members": [{"member": "v_Al–H_i", "HSE06": 1.76, "DD-r²SCAN": 2.84, "HISS": 2.3, "r²SCAN": 1.15}, {"member": "v_O–H_i", "note": "-2 is never the stable charge.", "HSE06": 7.78, "DD-r²SCAN": 8.91, "HISS": 8.56, "r²SCAN": 6.96}, {"member": "H_i–H_i", "note": "-1 is never the stable charge. Its own record has further notes.", "HSE06": 5.15, "DD-r²SCAN": 6.3, "HISS": 5.81, "r²SCAN": 4.42}, {"member": "C_Al–H_i", "note": "-1 is never the stable charge. Its own record has further notes. In C_Al–H_i(-2), C has left its site.", "HSE06": 5.63, "DD-r²SCAN": 6.82, "HISS": 6.36, "r²SCAN": 4.89}, {"member": "N_O–H_i", "note": "-1 is never the stable charge. Its own record has further notes."}, {"member": "F_O–H_i", "note": "-1 is never the stable charge. Its own record has further notes. In F_O–H_i(-2), F has left its site.", "HSE06": 7.12, "DD-r²SCAN": 8.35, "HISS": 7.88, "r²SCAN": 6.45}, {"member": "Mg_Al–H_i", "note": "-1 is never the stable charge. Its own record has further notes.", "HSE06": 5.26, "DD-r²SCAN": 6.4, "HISS": 5.92, "r²SCAN": 4.53}, {"member": "Zn_Al–H_i", "note": "-1 is never the stable charge. Its own record has further notes.", "HSE06": 5.25, "DD-r²SCAN": 6.38, "HISS": 5.9, "r²SCAN": 4.53}, {"member": "Ga_Al–H_i", "HSE06": 7.85, "DD-r²SCAN": 8.99, "HISS": 8.57, "r²SCAN": 7.03}, {"member": "Ge_Al–H_i", "HSE06": 6.01, "DD-r²SCAN": 7.18, "HISS": 6.68, "r²SCAN": 5.28}, {"member": "Zr_Al–H_i", "note": "It's outside the gap in r²SCAN.", "HSE06": 7.98, "DD-r²SCAN": 9.06, "HISS": 8.71, "r²SCAN": 7.17}]}, {"quantity": "the mean of the two charges' relaxation energies, in eV"}, {"quantity": "the classical barrier to capturing an electron, in eV, where the level is in the gap and the curves give one under 2.5", "methods_and_checks": ["DFT, in supercells of 120 to 224 sites, with the screened hybrid HSE06, r²SCAN with 1/ε∞ of exact exchange (DD-r²SCAN), the middle-range hybrid HISS and plain r²SCAN. Each has its own band edges and its own curves, along the line between the two charges' minima. A small v is a vacancy. These missed their lab check: half of 16 in HSE06 were 0.12 to 2.3 eV where the measured activation energy is under 0.09, so a high one doesn't show that the real capture is slow."], "members": [{"member": "v_Al–H_i", "note": "HSE06's is over 2.5."}, {"member": "v_O–H_i", "note": "-2 is never the stable charge. r²SCAN's rests on an extended curve.", "DD-r²SCAN": 0.07}, {"member": "H_i–H_i", "note": "-1 is never the stable charge. Its own record has further notes.", "HSE06": 0.04}, {"member": "C_Al–H_i", "note": "-1 is never the stable charge. Its own record has further notes. In C_Al–H_i(-2), C has left its site.", "DD-r²SCAN": 0.05, "r²SCAN": 0.04}, {"member": "N_O–H_i", "note": "-1 is never the stable charge. Its own record has further notes."}, {"member": "F_O–H_i", "note": "-1 is never the stable charge. Its own record has further notes. In F_O–H_i(-2), F has left its site.", "DD-r²SCAN": 0.03, "HISS": 0.07}, {"member": "Mg_Al–H_i", "note": "-1 is never the stable charge. Its own record has further notes."}, {"member": "Zn_Al–H_i", "note": "-1 is never the stable charge. Its own record has further notes.", "HSE06": 0.09, "r²SCAN": 0.06}, {"member": "Ga_Al–H_i", "note": "HSE06's, DD-r²SCAN's and r²SCAN's rest on an extended curve."}, {"member": "Ge_Al–H_i", "HSE06": 0.07, "r²SCAN": 0.04}, {"member": "Zr_Al–H_i", "DD-r²SCAN": 0.0, "HISS": 0.03}]}, {"quantity": "the classical barrier to capturing a hole, in eV, where the level is in the gap and the curves give one under 2.5", "methods_and_checks": ["DFT, in supercells of 120 to 224 sites, with the screened hybrid HSE06, r²SCAN with 1/ε∞ of exact exchange (DD-r²SCAN), the middle-range hybrid HISS and plain r²SCAN. Each has its own band edges and its own curves, along the line between the two charges' minima. A small v is a vacancy. These missed their lab check: half of 16 in HSE06 were 0.12 to 2.3 eV where the measured activation energy is under 0.09, so a high one doesn't show that the real capture is slow."], "members": [{"member": "v_Al–H_i", "note": "HSE06's is 0.1 to 0.2, by where the extension begins. r²SCAN's rests on an extended curve."}, {"member": "v_O–H_i", "note": "-2 is never the stable charge. HSE06's is over 2.5."}, {"member": "H_i–H_i", "note": "-1 is never the stable charge. Its own record has further notes. HSE06's, DD-r²SCAN's and HISS's rest on an extended curve."}, {"member": "C_Al–H_i", "note": "-1 is never the stable charge. Its own record has further notes. In C_Al–H_i(-2), C has left its site. HSE06's is 0.7 to 1.1, by where the extension begins. DD-r²SCAN's and HISS's rest on an extended curve. In HSE06 the range of the hole's barrier includes an extension from a point at which two orbitals seem to mix, which tends to be too high."}, {"member": "N_O–H_i", "note": "-1 is never the stable charge. Its own record has further notes. HSE06's, DD-r²SCAN's and HISS's rest on an extended curve."}, {"member": "F_O–H_i", "note": "-1 is never the stable charge. Its own record has further notes. In F_O–H_i(-2), F has left its site. HSE06's is over 2.5."}, {"member": "Mg_Al–H_i", "note": "-1 is never the stable charge. Its own record has further notes. HSE06's, HISS's and r²SCAN's rest on an extended curve."}, {"member": "Zn_Al–H_i", "note": "-1 is never the stable charge. Its own record has further notes."}, {"member": "Ga_Al–H_i", "note": "HSE06's is over 2.5."}, {"member": "Ge_Al–H_i", "note": "HSE06's is over 2.5."}, {"member": "Zr_Al–H_i", "note": "HSE06's is over 2.5."}]}]}